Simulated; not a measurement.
{"formula": "SrMn3Br8", "space_group": "R-3m", "property": "effective masses", "method": {"name": "r²SCAN+U+rVV10 without spin–orbit coupling or phonons, as the bare bands' conductivity masses, averaged over each edge's carriers at 300 K", "program": "The DFT code and BoltzTraP2 26.3.1"}, "notes": ["A carrier's mass is the harmonic mean over directions.", "The distance to the next band is the least at one k-point, among the states within 0.1 eV of the edge.", "The moments are held in their order, which a real crystal may have lost at 300 K. Another order, even of nearly the same energy, can halve or double a heavy mass.", "Values are capped at 50 mₑ. A heavier mass is only rough, and the interpolation's noise can make it far too light.", "These masses can depend strongly on the U, and with the same U two codes differed by a quarter in one of our tests. Real carriers in such a crystal may hop as small polarons, which are left out.", "The remaining notes are on the crystal's structure and ground state.", "In our tests on five chlorides and bromides, the gap in r²SCAN with a U was up to 1.5 eV too narrow.", "r²SCAN+U+rVV10 can choose the wrong magnetic order, or give one to a crystal that really has none."], "caution": "Some of these results are doubtful; see the notes after them.", "structure": {"cell": {"a": 8.063, "c": 18.76}, "sites": [["Sr", "3a", 0, 0, 0], ["Mn", "9e", 0.5, 0, 0], ["Br", "6c", 0, 0, 0.2533], ["Br", "18h", 0.152, 0.848, 0.5846]], "relaxed_in": "r²SCAN+U+rVV10 (U = 1.7 eV on Mn)", "starting_structure": "a calculated one from the Alexandria database"}, "values": {"electron_mass_mₑ": 2.1, "electron_masses_by_direction_mₑ": {"in the ab plane": 1.4, "along c": "over 50"}, "electron_density_of_states_mass_mₑ": 4.3, "effective_density_of_conduction_states_at_300_K_per_cm3": 2.3e+20, "distance_to_the_next_conduction_band_of_its_spin_eV": 0.0, "hole_mass_mₑ": 3.8, "hole_masses_by_direction_mₑ": {"in the ab plane": 2.6, "along c": "over 50"}, "hole_density_of_states_mass_mₑ": 8.6, "effective_density_of_valence_states_at_300_K_per_cm3": 6.3e+20, "distance_to_the_next_valence_band_of_its_spin_eV": 0.0}, "ground_state": {"method": "r²SCAN+U+rVV10", "program": "dft", "energy_above_hull_meV_per_atom": 50, "magnetic_order": "antiferromagnetic"}, "notes_on_the_results": {"notes": ["Electrons: 1.43 mₑ in the ab plane and 270 along c, with a harmonic mean of 2.14. Their density-of-states mass, with all bands and valleys, is 4.32 mₑ. Two bands of one spin meet at the edge, to within 5 meV.", "Holes: 2.56 mₑ in the ab plane and 230 along c, with a harmonic mean of 3.82. Their density-of-states mass, with all bands and valleys, is 8.58 mₑ. At the edge's own wavevector, the next band of its spin lies 0.03 eV lower. Among the states within 0.1 eV of the edge, that vertical distance falls to zero.", "The magnetic cell is twice as large as the crystal's primitive cell. That folds the bands, so the next band can be the same one, brought from another wavevector.", "The remaining notes are on the crystal's structure and ground state.", "The crystal's relaxation began in space group C2/m with 12 atoms in the primitive cell, and ended within 0.03 Å of the higher symmetry of space group R-3m."], "on_the_method": {"known_error": "We have no test on magnets or on bands as narrow as its holes', whose masses depend strongly on the functional and the U, and whose real carriers often hop as small polarons."}}, "run_times": {"this_property": ["r²SCAN+U+rVV10 single point with band energies, 7 runs (24 atoms, 60 k-points, spin-polarised): from 25 s (bands at 24 k-points) to 2.7 min (bands at 160 k-points) on 16 vCPUs, summing to 13 min.", "BoltzTraP2, band interpolation and Boltzmann transport (24 atoms, 26 bands, 440 irreducible k-points): 5 s on 4 vCPUs (AMD EPYC).", "Together these used 3.4 vCPU-hours."]}}